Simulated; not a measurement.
{"formula": "SrCuSF", "space_group": "P4/nmm", "property": "point defect", "of": {"defect": "S vacancy"}, "method": {"name": "HSE06 supercell at one k-point, with the atoms held where r²SCAN left them after a search in PBEsol, and corrected for its size", "program": "VASP 6.6.1, with our DFT code for the band gap and the permittivities, and pydefect 0.10.1 for the correction", "known_error": "Seven anion vacancies' levels were 0.5 eV from measured ones on average."}, "notes": ["Charges from +2 to −2 were calculated, in a supercell of 64 atoms whose images lie 11.1 Å apart. There, at one mean-value k-point, away from Γ, VASP relaxed twelve defect structures with PBEsol, and then, with r²SCAN, the best at each charge that the defect held. A relaxation stops, often at its first step in the second functional, once it is predicted to gain under 4 meV more in the first or 8 meV in the second, and that gain is counted. One that runs out of steps may have up to 50 meV left. The size correction (after Kumagai and Oba) uses a static permittivity of 10.9 to 13.3 by axis.", "Only the nearest neighbours are listed, so longer bonds may be left out.", "The remaining notes are on the crystal's structure and ground state.", "r²SCAN puts Cu's and Ag's filled d levels too high, so such a compound's gap is typically 0.6 to 1.1 eV too narrow, and can close."], "caution": "Some of these results are doubtful; see the notes after them.", "values": {"host_band_gap_eV": 2.87, "stable_charges": [2, 1, 0, -1, -2], "transition_levels": [{"charges": "+2/+1", "above_valence_band_eV": 0.57, "below_conduction_band_eV": 2.3}, {"charges": "+1/0", "above_valence_band_eV": 0.57, "below_conduction_band_eV": 2.3}, {"charges": "0/-1", "above_valence_band_eV": 2.81, "below_conduction_band_eV": 0.06}, {"charges": "-1/-2", "above_valence_band_eV": 2.84, "below_conduction_band_eV": 0.03}]}, "structure": {"origin_choice": 2, "cell": {"a": 3.935, "c": 8.664}, "sites": [["Sr", "2c", 0.25, 0.25, 0.3308], ["Cu", "2a", 0.75, 0.25, 0], ["S", "2c", 0.25, 0.25, 0.8396], ["F", "2b", 0.75, 0.25, 0.5]], "relaxed_in": "r²SCAN", "starting_structure": "a calculated one from the Materials Project"}, "ground_state": {"method": "r²SCAN", "program": "our DFT code", "energy_above_hull_meV_per_atom": 0, "magnetic_order": "none"}, "notes_on_the_results": {"notes": ["VASP then ran HSE06 on five of the defect's structures and on the perfect cell, with the atoms held. Those are the states that were stable in r²SCAN or might become so, and the hybrid hasn't tested any other charge. The valence-band top is the perfect cell's highest level, moved by r²SCAN's step from its k-point to the true top, and the gap of 2.9 eV is HSE06's by our DFT code.", "As the Fermi level rises through the gap, the defect's charge goes from +2 to +1, then 0, then −1, then −2. (+2/+1) lies 0.57 eV above the valence-band top and 2.30 eV below the conduction-band bottom. (+1/0) lies 0.57 eV above the valence-band top and 2.30 eV below the conduction-band bottom. (0/−1) lies 2.81 eV above the valence-band top and 0.06 eV below the conduction-band bottom. (−1/−2) lies 2.84 eV above the valence-band top and 0.03 eV below the conduction-band bottom.", "Counting from the valence-band top, the study from r²SCAN's energies, in the same gap, has (+2/0) at 0.59 eV; (0/−1) at 2.76 eV; (−1/−2) at 2.80 eV.", "At a charge of +2, its 4 nearest Cu (at first 2.41 Å away) move about 0.45 Å outwards. At a charge of +1, with one unpaired electron and 63% of the atoms' spin on four Cu and four S, its 4 nearest Cu (at first 2.41 Å away) move about 0.1 Å inwards. At a charge of 0, its 4 nearest Cu (at first 2.41 Å away) move by up to 0.5 Å inwards. At a charge of −1, with one unpaired electron and 56% of the atoms' spin on four Cu, its 4 nearest Cu (at first 2.41 Å away) move by up to 0.8 Å inwards. At a charge of −2, one Cu atom nearby moves 1.1 Å towards the site, and then has 3 Cu at 2.32 to 2.40 Å, 1 S at 2.70 Å and 2 Sr at 3.04 Å, while one other Cu atom moves 1.0 Å towards the site.", "That near the conduction-band bottom, and at so high a charge, (−1/−2) may not lie in the gap at all, given the error of the correction for the cell's size.", "The charges +1 and −1 are stable by 0.01 eV at most, which is within this method's error, so they may not all be stable. HSE06 often makes so wide a gap too narrow, by a few tenths of an eV or, in the widest, by over 2 eV, so levels may lie further from one edge or both than is given, and one just inside the true gap may be missed."]}, "run_times": {"this_property": ["Our DFT code, r²SCAN single point (8 atoms, 64 k-points): 7 s on 4 vCPUs (AMD EPYC).", "Our DFT code, HSE06 single point (8 atoms, 64 k-points): 14 s on 16 vCPUs (AMD EPYC).", "Our DFT code, r²SCAN single point with band energies (8 atoms, 128 k-points, bands at 4 k-points): 9 s on 4 vCPUs (AMD EPYC).", "Our DFT code, r²SCAN DFPT Γ-point phonons, permittivity and Born charges with their ground state (8 atoms, 100 k-points, further k-points of its own for the field's response): 30 s on 16 vCPUs (AMD EPYC).", "pydefect, finite-size charge corrections, 17 runs: 2 s each on 4 vCPUs (Intel Xeon), summing to 34 s.", "Its runs, timed or not, include those on the perfect crystal, and the semilocal search for the defect's structures."]}}